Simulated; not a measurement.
{"formula": "FePO4", "space_group": "P3_121", "property": "dielectric response", "method": {"name": "r²SCAN+U (U = 2.5 eV on Fe) finite displacements for the vibrations and the Born charges, by forces and Berry phases, and HSE06 perturbation theory for the electronic permittivity, at 0 K, in its magnetic order", "program": "dft", "known_error": "In our tests of this method on magnetic insulators in which HSE06 gave a value, most of them with a U, the electronic permittivity was typically 5% from the measured one (12 crystals, whose mean errors reached 10%), and the static one typically 7% (15, many measured at room temperature, whose mean errors reached 21%)."}, "notes": ["Perturbation theory here doesn't take r²SCAN with spin, so the electronic permittivity is HSE06's, on the same structure.", "The indices and the reflectance, at normal incidence, hold well below the gap and above the vibrations, and the polarisability is by Clausius and Mossotti's relation. A single permittivity is a mean over directions, and the single index and the reflectance follow from the mean electronic permittivity. The principal indices are listed lowest first, and the birefringence is their spread.", "Tensors have x along a and y in the plane of a and b, and a Born tensor is that of the atom at its site's listed position, with a row for each direction of the field. An element's sites are numbered in the structure's order.", "The listed frequencies are harmonic, at Γ and transverse, with each degenerate set given once. Stability away from Γ wasn't calculated.", "The static permittivity is for a cell that keeps its shape, so it leaves out any part from a piezoelectric strain.", "The remaining notes are on the crystal's structure and ground state.", "A real form can lie above another if it is made at high pressure or temperature. DFT can also misrank two forms, as r²SCAN puts rutile above anatase, and hcp Co above bcc.", "In our tests on oxides, the gap in r²SCAN with a U missed measured ones by 0.5 eV on average, and was about as often too wide as too narrow.", "r²SCAN+U can choose the wrong magnetic order, or give one to a crystal that really has none."], "caution": "The crystal's structure or ground state is in some doubt; see the notes after the results.", "structure": {"cell": {"a": 5.044, "c": 11.308}, "sites": [["Fe", "3a", 0.4571, 0, "1/3"], ["P", "3b", 0.455, 0, "5/6"], ["O", "6c", 0.0969, 0.6799, 0.2708], ["O", "6c", 0.1444, 0.7348, 0.7931]], "relaxed_in": "r²SCAN+U (U = 2.5 eV on Fe)", "starting_structure": "a measured one from the Crystallography Open Database"}, "values": {"static_permittivity": 6.31, "electronic_permittivity": 2.99, "ionic_permittivity": 3.32, "refractive_index": 1.73, "principal_refractive_indices": [1.715, 1.715, 1.759], "birefringence": 0.044, "reflectance_below_the_gap": 0.071, "electronic_polarisability_Å3_per_formula_unit": 7.91, "static_permittivity_tensor": [[6.22, 0, 0], [0, 6.22, 0], [0, 0, 6.5]], "electronic_permittivity_tensor": [[2.94, 0, 0], [0, 2.94, 0], [0, 0, 3.09]], "born_charges_e": [{"site": "Fe", "mean": 3.22, "tensor": [[2.67, 0, 0], [0, 3.58, -0.46], [0, 0.47, 3.42]]}, {"site": "P", "mean": 4.43, "tensor": [[3.91, 0, 0], [0, 4.81, -1.22], [0, 0.99, 4.56]]}, {"site": "O1", "mean": -1.92, "tensor": [[-1.31, -0.72, -0.6], [-0.55, -2.38, -1.17], [-0.21, -1.1, -2.08]]}, {"site": "O2", "mean": -1.91, "tensor": [[-1.38, -0.73, -0.44], [-0.7, -2.42, -0.81], [-0.43, -1.2, -1.92]]}], "infrared_active_frequencies_cm-1": [43, 81, 103, 114, 124, 162, 191, 244, 294, 364, 364, 384, 403, 424, 459, 582, 583, 622, 628, 651, 998, 1004, 1011, 1012, 1041, 1161], "permittivity_that_each_adds": [0.01, 0.22, 0.0, 0.0, 0.06, 0.05, 0.27, 0.27, 0.02, 0.12, 0.57, 0.13, 0.29, 0.13, 0.0, 0.03, 0.1, 0.01, 0.08, 0.01, 0.04, 0.56, 0.29, 0.04, 0.02, 0.0], "other_optical_frequencies_cm-1": [118, 197, 277, 409, 432, 638, 1013, 1040], "highest_polar_longitudinal_frequency_cm-1": 1175}, "measured": ["Measured on FePO4 (phase not stated): refractive index 1.75 (at 589 nm, middle principal value).", "Measured on FePO4 (phase not stated): refractive index 1.77 (at 589 nm, greatest principal value)."], "ground_state": {"method": "r²SCAN+U", "program": "dft", "energy_above_hull_meV_per_atom": 16, "magnetic_order": "antiferromagnetic"}, "notes_on_the_results": {"notes": ["Of the 3.32 that the ions add to the mean permittivity, 0.57 comes from the vibration at 364 cm⁻¹ (kinetic energy 58% O and 34% Fe), 0.56 from that at 1004 cm⁻¹ (64% O and 36% P) and 0.29 from that at 1011 cm⁻¹ (63% O and 36% P). The lowest vibration that adds 0.1 or more is at 81 cm⁻¹ (48% O, 32% Fe and 21% P), and adds 0.22. The polar vibrations' mean frequency, weighted by what each adds and taken over inverse squares, is 231 cm⁻¹. That leaves out those under 81 cm⁻¹, which together add only 0.01.", "The lowest optical vibration's kinetic energy is 51% O, 32% Fe and 17% P, and the highest one's 63% O and 36% P.", "For comparison, the crystal was relaxed again and calculated wholly in PBEsol, with a U of 3.5 eV on Fe. Its volume there is 2.4% larger. Its gap on the k-mesh is then 2.35 eV. That gives a mean electronic permittivity of 3.59 and a static one of 7.11, with the lowest vibration at 38 cm⁻¹. That relaxation, and any run in PBEsol with phonons or Berry phases, count in this record's times, but not in its values.", "The remaining notes are on the crystal's structure and ground state.", "The crystal lies 16 meV per atom above another structure of this formula, one from the Materials Project in space group P-1."]}, "run_times": {"this_property": ["r²SCAN+U finite-difference Γ-point phonons with their ground state (36 atoms, 25 k-points, spin-polarised): 11 min on 16 vCPUs (Intel Xeon).", "r²SCAN+U single point with Berry-phase polarisation, 19 runs (36 atoms, 50 k-points, spin-polarised): 11 to 95 s each on 16 vCPUs (Intel Xeon), summing to 19 min.", "HSE06 single point (36 atoms, 9 k-points, spin-polarised): 34 s on 16 vCPUs (Intel Xeon).", "HSE06 DFPT permittivity and Born charges with their ground state (36 atoms, 9 k-points, further k-points of its own for the field's response, spin-polarised): 3.6 min on 32 vCPUs (Intel Xeon).", "PBEsol+U single point (36 atoms, 25 k-points, spin-polarised): 19 s on 4 vCPUs (AMD EPYC).", "PBEsol+U single point (36 atoms, 144 k-points, spin-polarised): 19 s on 16 vCPUs (AMD EPYC).", "PBEsol+U relaxation (36 atoms, 25 k-points, spin-polarised, 6 steps): 14 s on 16 vCPUs (AMD EPYC).", "PBEsol+U single point with band energies, 2 runs (36 atoms, 144 k-points, spin-polarised): 33 s (bands at 14 k-points) and 46 s (bands at 33 k-points) on 16 vCPUs (AMD EPYC).", "PBEsol+U DFPT Γ-point phonons, permittivity and Born charges with their ground state (36 atoms, 36 k-points, further k-points of its own for the field's response, spin-polarised): 3.6 min on 16 vCPUs (Intel Xeon).", "Together these used 11 vCPU-hours."]}}